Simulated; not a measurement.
{"formula": "Pb2MnWO6", "space_group": "Fm-3m", "property": "electronic permittivity and Born charges", "method": {"name": "HSE06 perturbation theory, with the ions held, on the structure from r²SCAN+U (U = 1.7 eV on Mn and 3 eV on W), in its magnetic order and averaged over that order's domains", "program": "dft", "known_error": "In our tests of HSE06 on 15 magnetic insulators, beside four in which it gave no value or didn't finish, the electronic permittivity was typically 6% from the measured one, and no crystal's mean error was much over 10%, except in two compounds of Eu, whose values were 20 and 51% too high."}, "notes": ["The indices and the reflectance, at normal incidence, hold well below the gap and above the vibrations, and the polarisability is by Clausius and Mossotti's relation.", "Tensors have x along a and y in the plane of a and b, and a Born tensor is that of the atom at its site's listed position, with a row for each direction of the field.", "The values leave out spin–orbit coupling.", "The remaining notes are on the crystal's structure and ground state.", "A real form can lie above another if it is made at high pressure or temperature. DFT can also misrank two forms, as r²SCAN puts rutile above anatase, and hcp Co above bcc.", "In our tests on oxides, the gap in r²SCAN with a U missed measured ones by 0.5 eV on average, and was about as often too wide as too narrow.", "With spin–orbit coupling a gap in r²SCAN+U is usually too narrow, so it needn't be nearer the real one than the gap without.", "r²SCAN+U can choose the wrong magnetic order, or give one to a crystal that really has none."], "caution": "Some of these results are doubtful; see the notes after them.", "structure": {"cell": {"a": 8.101}, "sites": [["Pb", "8c", 0.25, 0.25, 0.25], ["Mn", "4a", 0, 0, 0], ["W", "4b", 0.5, 0.5, 0.5], ["O", "24e", 0.2633, 0, 0]], "relaxed_in": "r²SCAN+U (U = 1.7 eV on Mn and 3 eV on W)", "starting_structure": "a calculated one from the Materials Project"}, "values": {"electronic_permittivity": 5.92, "refractive_index": 2.43, "principal_refractive_indices": [2.434, 2.434, 2.434], "birefringence": 0.0, "reflectance_below_the_gap": 0.174, "electronic_polarisability_Å3_per_formula_unit": 19.7, "electronic_permittivity_tensor": [[5.92, 0, 0], [0, 5.92, 0], [0, 0, 5.92]], "born_charges_e": [{"site": "Pb", "mean": 3.78}, {"site": "Mn", "mean": 3.08}, {"site": "W", "mean": 7.44}, {"site": "O", "mean": -3.01, "tensor": [[-4.39, 0, 0], [0, -2.33, 0], [0, 0, -2.33]]}]}, "ground_state": {"method": "r²SCAN+U", "program": "dft", "energy_above_hull_meV_per_atom": 44, "magnetic_order": "antiferromagnetic"}, "notes_on_the_results": {"notes": ["The structure's stability wasn't tested in HSE06. In r²SCAN+U a vibration at Γ is imaginary, at 169i cm⁻¹.", "The remaining notes are on the crystal's structure and ground state.", "The crystal lies 44 meV per atom above another structure of this formula, one from the Materials Project in space group Pnma."]}, "run_times": {"this_property": ["HSE06 single point (20 atoms, 25 k-points, spin-polarised): 29 s on 16 vCPUs (AMD EPYC).", "HSE06 DFPT permittivity and Born charges with their ground state (20 atoms, 25 k-points, further k-points of its own for the field's response, spin-polarised): 3.2 min on 32 vCPUs (AMD EPYC).", "Together these used 1.9 vCPU-hours."]}}